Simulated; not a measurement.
{"formula": "BaFeP", "space_group": "P4/nmm", "property": "relaxed structure and formation energy", "method": {"name": "r²SCAN+rVV10", "program": "dft", "known_error": "On layered crystals in our tests, it missed measured formation enthalpies by 0.08 eV per atom and volumes by 1.9% on average. Its competing phases and elements may have used any of our builds. Put on one zero, their energies agreed within 0.13 meV per atom in nine of ten, but about one magnetic run in fifty ended in another state."}, "notes": ["A learned potential took the relaxation's first steps, and DFT finished it. No distortion of lower symmetry was looked for, except any that an order of spins or orbitals brings, so the crystal may be unstable against one.", "The hull is built from a list of measured and predicted phases of these elements, in the same method. Most of those were relaxed by a learned potential and then loosely by DFT, which in a few left the potential's cell as it was.", "In our tests the cohesive energies of 22 transition metals missed by 0.4 eV per atom on average, and a compound carries its elements' errors in proportion.", "The states at the Fermi level are averaged over about 0.1 eV.", "The formation energy is relative to bcc Ba, ferromagnetic bcc Fe and black P (measured enthalpies usually start from red P or else from white P, which lies higher).", "Our list of phases has no other structure of this formula, so none was compared.", "r²SCAN puts the magnetic metals Cr, Fe and Co too low in energy beside many of their compounds, so one that has been made can seem unstable, most of all where that element is among its competing phases. In our tests, the formation energies of CoSb, Co₂P, Zr₂Co, HfCo₂, FeGe, FeSi and Cr₃Si lay about 0.1 to 0.2 eV per atom above measured ones, but those of Pt's alloys with Cr or Fe (CrPt₃, FePt, FePt₃ and Fe₃Pt) lay about as far below.", "In square sheets of Fe in tetrahedra, r²SCAN gives moments that are too large, and often a gap. Real crystals with such sheets are mostly metals, with smaller moments or, as in FeSe and LiFeAs, no magnetic order.", "r²SCAN+rVV10 can give a metal moments that are too large, or that the real one lacks, and can choose the wrong order."], "caution": "Some of these results are doubtful; see the notes after them.", "values": {"formation_energy_eV_per_atom": -0.743, "energy_above_hull_meV_per_atom": 130, "cohesive_energy_eV_per_atom": 4.31, "band_gap_eV": 0.0, "states_at_fermi_level_per_eV_per_atom": 0.59, "unenhanced_sommerfeld_coefficient_mJ_per_K2_per_mol_of_atoms": 1.4, "density_g_per_cm3": 4.84, "volume_Å3_per_atom": 25.64, "magnetic_order": "antiferromagnetic", "kind_of_order_is_decided_in_this_method": true, "net_moment_μB_per_formula_unit": 0.0, "dimensions_of_bonding": 2, "is_polar": false, "nearest_neighbours_Å": {"Fe–P": 2.32, "Ba–P": 3.23}, "neighbours": {"Ba": "4 P at 3.23 Å [BaP₄, all to one side, with angles of 75 and 118°]", "Fe": "4 P at 2.32 Å and 4 Fe at 2.77 Å [FeP₄ tetrahedron, angles 107 to 115°]", "P": "4 Fe at 2.32 Å and 4 Ba at 3.23 Å [PFe₄Ba₄ square antiprism]"}, "shortest_distances_of_other_pairs_Å": {"Ba–Fe": 3.5, "Ba–Ba": 3.91}, "lowest_mixture_of_other_formulas": [{"formula": "Ba5P4", "space_group": "Cmce", "share_of_atoms": 0.5, "formation_energy_eV_per_atom": -1.291, "structure_is_from": "the Materials Project"}, {"formula": "BaFe2P2", "space_group": "I4/mmm", "share_of_atoms": 0.278, "formation_energy_eV_per_atom": -0.821, "structure_is_from": "the Materials Project"}, {"formula": "Fe", "share_of_atoms": 0.222}], "energy_above_that_mixture_meV_per_atom": 130}, "structure": {"origin_choice": 2, "cell": {"a": 3.913, "c": 10.046}, "sites": [["Ba", "2c", 0.25, 0.25, 0.2893], ["Fe", "2a", 0.75, 0.25, 0], ["P", "2c", 0.25, 0.25, 0.8763]], "relaxed_in": "r²SCAN+rVV10", "before_relaxation": {"source": "a calculated one from the Alexandria database", "space_group": "P4/nmm", "origin_choice": 2, "cell": {"a": 3.866, "c": 9.981}, "sites": [["Ba", "2c", 0.25, 0.25, 0.2868], ["Fe", "2a", 0.75, 0.25, 0], ["P", "2c", 0.25, 0.25, 0.8895]]}}, "notes_on_the_results": {"notes": ["Through its 4 P, Ba shares edges with 4 Ba and 4 Fe, and corners with 4 Ba (Ba–P–Ba 118°) and 8 Fe. Through its 4 P, Fe shares edges with 4 Ba and 4 Fe, and corners with 8 Ba and 4 Fe (Fe–P–Fe 115°).", "The strongest bonds, judged by their lengths, form layers, and the shortest contact between those is Ba–Ba at 5.06 Å.", "In its magnetic order, a distortion strains the crystal by up to 1.2%, which is averaged out in the structure that is given."]}, "run_times": {"relaxation_and_ground_state": ["The learned potential PET-OMat, first guess at the structure, which DFT may not use (6 atoms): 9 s on 4 vCPUs (AMD EPYC).", "r²SCAN+rVV10 single point, 13 runs: from 5 s (6 atoms, 300 k-points, light settings) to 19 s (6 atoms, 256 k-points, spin-polarised, light settings) on 4 vCPUs (AMD EPYC), summing to 2.5 min.", "r²SCAN+rVV10 single point, 16 runs (spin-polarised, light settings): from 8 s (12 atoms, 144 k-points) to 24 s (24 atoms, 72 k-points) on 16 vCPUs, summing to 3.5 min.", "r²SCAN+rVV10 relaxation (6 atoms, 256 k-points, 6 steps): 18 s on 4 vCPUs (AMD EPYC).", "r²SCAN+rVV10 relaxation, 6 runs: from 12 s (6 atoms, 588 k-points, 5 steps) to 30 s (12 atoms, 128 k-points, spin-polarised, 8 steps) on 16 vCPUs (AMD EPYC), summing to 1.9 min.", "r²SCAN+rVV10 single point with band energies (12 atoms, 294 k-points, bands at 165 k-points, spin-polarised): 32 s on 16 vCPUs (AMD EPYC).", "Together these used 1.8 vCPU-hours."]}}